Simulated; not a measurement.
{"formula": "ThN", "space_group": "Fm-3m", "property": "relaxed structure and ground state", "method": {"name": "vdW-DF3-opt2", "program": "VASP 6.6.1", "in_general": "The crystal is relaxed with density functional theory in VASP, a plane-wave PAW code, using vdW-DF3-opt2, a nonlocal van der Waals functional, with spin. DFT starts from a learned potential's guess (PET-MAD or PET-OMat) where that lies near the starting structure, and from the starting structure too where the guess goes far. A few collinear magnetic orders are tried wherever a moment survives, and the relaxation keeps the starting symmetry unless such an order lowers it. All this is at 0 K, for perfectly ordered crystals, without zero-point energy, spin–orbit coupling or a Hubbard U. VASP gives the energies, forces and stresses, and our own optimiser moves the atoms and the cell, with the stress corrected for the finite cutoff."}, "notes": ["Thorium has no stable isotope, so this crystal is radioactive."], "values": {"volume_Å3_per_atom": 17.1, "density_g_per_cm3": 11.95, "formation_energy_eV_per_atom": -1.759, "band_gap_eV": 0.0, "magnetic_order": "none"}, "structure": {"cell": {"a": 5.153}, "sites": [["Th", "4a", 0, 0, 0], ["N", "4b", 0.5, 0.5, 0.5]], "relaxed_in": "vdW-DF3-opt2", "starting_structure": "a measured one from the Crystallography Open Database", "before_relaxation": {"space_group": "Fm-3m", "cell": {"a": 5.15}, "sites": [["Th", "4a", 0, 0, 0], ["N", "4b", 0.5, 0.5, 0.5]]}}, "measured": ["Measured at an unlisted temperature: a = 5.150 Å (Holleck and Smailos, Journal of Nuclear Materials 91, 237, 1980; COD 1538279). The relaxed volume is 0.2% larger."], "notes_on_the_results": {"notes": ["Relaxed ThN: space group Fm-3m, 2 atoms in the primitive cell, 17.10 Å³ per atom, 11.95 g/cm³", "Neighbours: Th has 6 N at 2.58 Å and 12 Th at 3.64 Å [ThN₆ octahedron]. N has 6 Th at 2.58 Å.", "Formation energy: −1.759 eV per atom, from fcc Th (space group Fm-3m) and N₂ molecules.", "Magnetism: no moments. No lower state came from starting with parallel spins. The first, coarse run had moments, which died in the relaxation.", "Band gap (vdW-DF3-opt2): none, so it is a metal. The density of states at the Fermi level, averaged over about 0.1 eV, is 0.52 per eV per atom."]}, "run_times": {"this_calculation": ["VASP, vdW-DF3-opt2 single point, 3 runs (2 atoms, light settings): from 11 s (11×11×11 k-mesh) to 20 s (5×5×5 k-mesh, spin-polarised) on 16 vCPUs, summing to 48 s.", "The learned potential PET-OMat, finite-difference Hessian to precondition DFT's relaxation, 3 runs (2 atoms): 8 to 10 s each on 4 vCPUs (Intel Xeon), summing to 28 s.", "VASP, vdW-DF3-opt2 relaxation, 3 runs (2 atoms, 3 steps): from 47 s (11×11×11 k-mesh, spin-polarised) to 50 s (15×15×15 k-mesh) on 16 vCPUs (AMD EPYC), summing to 2.5 min.", "VASP, vdW-DF3-opt2 single point with band energies (2 atoms, 11×11×11 k-mesh, bands at 132 k-points): 23 s on 16 vCPUs (AMD EPYC).", "Together these used 60 vCPU-minutes."]}}